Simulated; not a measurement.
{"reaction": "Sn(iPr)(NMe2)3 + H2O → Sn(iPr)(NMe2)2(OH) + HNMe2", "what": "Exchange of NMe2 in tris(dimethylamido)(isopropyl)tin with H2O, in the gas", "ligands": {"iPr": "isopropyl", "NMe2": "dimethylamido", "OH": "hydroxo"}, "about": "Each species is calculated as one uncharged molecule in vacuum, in its lowest form found, whatever its form in a real solid, liquid or vapour. Molecules are chosen to fill series, and some have never been made.", "series": ["Exchange of NMe2 in Sn(NMe2)3Z with H2O, in the gas", "Exchange of NMe2 in Sn(iPr)(NMe2)3 with a co-reactant, in the gas"], "method": {"program": "The DFT code, in Gaussian basis sets, with all electrons and scalar relativity (X2C).", "structures": "Shapes, conformers and spins were searched with the learned potential OrbMol-v2. The lowest few of each spin were then relaxed in PBE0-D3(BJ), which also gave the harmonic vibrations. That used x2c-TZVPPall on C and H, and the energies' basis on other atoms.", "energies": "Single points on those structures, each with a search for lower electronic states, in x2c-TZVPPall (quadruple zeta from K on) with added diffuse functions, and with no counterpoise correction. Open shells are unrestricted, and so is a singlet where that lowers it. Each species has the spin that is lowest in ωB97M-V, which is the main method. ωB97M(2) is a double hybrid.", "CCSD(T)": "On restricted Hartree–Fock orbitals, in x2c-TZVPPall, plus MP2's change on going to x2c-QZVPPall with added diffuse functions. Hf to Hg instead have cc-pwCVTZ-PP and cc-pwCVQZ-PP, with core potentials. The valence is correlated, with any shells just under it, and the rest is frozen. It isn't extrapolated to a complete basis.", "thermal_terms": "An ideal gas at 1 bar, of rigid rotors with PBE0-D3(BJ)'s unscaled harmonic vibrations. The entropy of modes under about 100 cm⁻¹ is damped by Grimme's formula. Only one conformer counts, so entropies and free energies of floppy molecules are rough. All the methods share these terms, and the spin–orbit shift.", "charges_and_bond_orders": "Intrinsic charges and spin populations come from the DFT code's own form of intrinsic atomic orbitals, and bond orders are Wiberg–Mayer indices in similar orbitals.", "spin_orbit_coupling": "Its shift is that of self-consistent two-component PBE0, in a triple-zeta basis with spin–orbit core potentials on heavy atoms. A light degenerate radical has its first-order lowering instead, and a free F, Cl or Br atom has its hydride's shift plus that lowering (an atom's from the DFT code's built-in PBE atom)."}, "check_against_measurements": "This reaction counts as unchecked, as the check had too few cases like it. On 30 measured exchange enthalpies (nearly all the mean, per ligand, of replacing all of a centre's halides, methyls or hydrides with HF or water), ωB97M-V is off by a mean of 5 kJ/mol (11%), and passes the marks that were set beforehand.", "check_of_the_search": "Of 139 random reactions that were searched again, with 2.5 times the effort and other random starts, 0 of 263 species and 2 of 32 saddles came out over 4 kJ/mol lower. The largest fall in a barrier was 41 kJ/mol (13%). The reaction enthalpies moved by a mean of 0.1 kJ/mol (0.04%). That leaves out 1 whose repeat hadn't ended.", "products_less_reactants": {"enthalpy_at_298_K_kJ_per_mol": {"ωB97M-V": -27.0, "PBE0-D3(BJ)": -25.9, "r²SCAN-D4": -32.3, "ωB97M(2)": -27.4, "CCSD(T)": -23.0}, "agreement": "The 5 values agree on its sign. They span 9 kJ/mol, or 34% of ωB97M-V's.", "its_parts_kJ_per_mol": {"ωB97M-V electronic energy": -30.6, "spin–orbit shift": 0.1, "PBE0-D3(BJ) zero-point energy": 7.3, "heating to 298 K": -3.8}, "PBE0-D3(BJ)_entropy_at_298_K_J_per_mol_K": 37, "ωB97M-V_Gibbs_energy_at_1_bar_kJ_per_mol": {"298 K": -38, "500 K": -46, "700 K": -55}, "D3(BJ)_dispersion's_part_of_PBE0's_value_kJ_per_mol": 14.6}, "barrier": {"path": "One step, in the reactant's spin, in which one molecule of the co-reactant binds to the centre, and passes a hydrogen to the leaving ligand's donor atom. No other mechanism was searched, and one may be faster. Any complex of the two reactants isn't calculated here. Where a Lewis acid meets a base such as NH3 or H2O, the barrier from their complex can be higher by 100 kJ/mol or more.", "search": "It's the lowest found in 40 tries with the learned potential OrbMol-v2, refined in PBE0-D3(BJ). Only the potential's own saddle, which lies close by, was followed downhill to both sides.", "check_against_measurements": "This kind of step is unchecked, as the check had no such case. A check on 9 measured activation energies (of β-hydride elimination from alkyls of B, Al and Ga, and of the decay of SiH4, Si2H6 and GeH4) missed its marks, as only 5 gave a saddle in PBE0. With ωB97M-V added for such saddles, 9 of the same cases give one, and ωB97M-V is off by a mean of 10 kJ/mol (6.3%), and most on Si2H6, whose saddle lies under its products. Its changes between like molecules are 83% off, and too few are clear for a verdict.", "notes": ["The saddle lies below the separate reactants, which first bind to each other."], "from_the_separate_reactants_to_the_saddle_without_tunnelling": {"enthalpy_at_298_K_kJ_per_mol": {"ωB97M-V": -0.7, "PBE0-D3(BJ)": -5.7, "r²SCAN-D4": -16.9, "ωB97M(2)": 1.0, "CCSD(T)": 2.7}, "agreement": "The 5 values leave its sign open, as at least one is within 4 kJ/mol of zero. They span 20 kJ/mol.", "its_parts_kJ_per_mol": {"ωB97M-V electronic energy": 3.7, "spin–orbit shift": 0.1, "PBE0-D3(BJ) zero-point energy": 1.9, "heating to 298 K": -6.4}, "PBE0-D3(BJ)_entropy_at_298_K_J_per_mol_K": -162, "ωB97M-V_Gibbs_energy_at_1_bar_kJ_per_mol": {"298 K": 48, "500 K": 79, "700 K": 109}, "D3(BJ)_dispersion's_part_of_PBE0's_value_kJ_per_mol": -13.9}, "saddle_in_PBE0-D3(BJ)": {"imaginary_wavenumber_cm⁻¹": 912, "breaking": [{"bond": "O–H", "length_Å": 1.237, "order": 0.4}, {"bond": "Sn–N", "length_Å": 2.184, "order": 0.53}], "forming": [{"bond": "N–H", "length_Å": 1.249, "order": 0.46}, {"bond": "Sn–O", "length_Å": 2.396, "order": 0.24}], "moving_hydrogen's_intrinsic_charge_e": 0.33, "centre's_intrinsic_charge_e": 1.4, "atoms_Å": "Sn 0.000 0.000 0.000; C -1.413 0.827 -2.568; C -1.746 0.120 -1.264; C -2.370 -1.248 -1.486; H -0.704 0.249 -3.166; H -2.317 0.957 -3.173; H -0.974 1.813 -2.408; H -2.444 0.729 -0.683; H -1.693 -1.915 -2.027; H -3.280 -1.156 -2.089; H -2.637 -1.718 -0.540; C 2.199 0.628 -1.978; N 1.537 1.123 -0.799; C 1.532 2.557 -0.757; H 1.756 1.007 -2.915; H 3.258 0.926 -1.987; H 2.166 -0.463 -2.012; H 1.018 3.024 -1.617; H 1.051 2.924 0.150; H 2.560 2.951 -0.758; C 1.027 1.269 2.634; N -0.188 1.141 1.853; C -1.014 2.334 1.892; H 0.793 1.568 3.662; H 1.714 2.008 2.210; H 1.550 0.311 2.668; H -1.933 2.169 1.328; H -0.509 3.212 1.477; H -1.293 2.567 2.926; C 2.463 -1.668 0.536; N 1.082 -1.702 0.134; C 0.460 -2.970 0.402; H 3.056 -2.396 -0.037; H 2.598 -1.917 1.602; H 2.888 -0.678 0.362; H -0.583 -2.975 0.088; H 0.975 -3.773 -0.144; H 0.491 -3.247 1.470; O -1.477 -0.866 1.675; H -0.880 0.131 2.098; H -1.235 -1.677 2.123"}}, "rates": {"method": "Transition-state theory for this one path, with no tunnelling or recrossing, for a free precursor molecule in 100 Pa of the co-reactant. It's capped where the step or its reverse would outrun the collisions of hard spheres 5 Å across. Where the two bind by over about 90 kJ/mol, most of the precursor can be held as their complex, and reacts more slowly than this. It's the forward rate alone, in the high-pressure limit, so a small molecule at a reactor's pressure can be far slower, and a surface far faster. The rates aren't checked against measurements, and an error of 10 kJ/mol changes one 8-fold at 300 °C. The methods share their entropies, whose error can be tenfold too, and isn't in the spread.", "200 °C": {"log10_of_the_rate_per_s": {"ωB97M-V": 1.7, "PBE0-D3(BJ)": 2.3, "r²SCAN-D4": 3.5, "ωB97M(2)": 1.5, "CCSD(T)": 1.4}, "spread_across_methods_in_powers_of_ten": 2.2, "in_ωB97M-V": {"set_by": "the saddle", "ΔH_kJ_per_mol": -1, "log10_of_the_prefactor_of_exp(−ΔH/RT)_per_s": 1.7}}, "300 °C": {"log10_of_the_rate_per_s": {"ωB97M-V": 1.9, "PBE0-D3(BJ)": 2.3, "r²SCAN-D4": 3.3, "ωB97M(2)": 1.7, "CCSD(T)": 1.6}, "spread_across_methods_in_powers_of_ten": 1.8, "in_ωB97M-V": {"set_by": "the saddle", "ΔH_kJ_per_mol": 0, "log10_of_the_prefactor_of_exp(−ΔH/RT)_per_s": 1.8}}, "400 °C": {"log10_of_the_rate_per_s": {"ωB97M-V": 2.0, "PBE0-D3(BJ)": 2.4, "r²SCAN-D4": 3.2, "ωB97M(2)": 1.9, "CCSD(T)": 1.7}, "spread_across_methods_in_powers_of_ten": 1.5, "in_ωB97M-V": {"set_by": "the saddle", "ΔH_kJ_per_mol": 1, "log10_of_the_prefactor_of_exp(−ΔH/RT)_per_s": 2.0}}}, "species": [{"species": "Sn(iPr)(NMe2)3", "name": "tris(dimethylamido)(isopropyl)tin", "formula": "C9H25N3Sn", "spin": "singlet", "starts_relaxed": {"by the learned potential": 32, "by DFT, until clearly higher": 2}, "in_PBE0-D3(BJ)": {"bonds_to_the_centre": [{"ligand": "iPr", "count": 1, "distances_Å": {"Sn–C": 2.159}, "bond_order": 0.81, "relaxed_force_constant_N_per_m": 196, "ligand's_intrinsic_charge_e": -0.23}, {"ligand": "NMe2", "count": 1, "distances_Å": {"Sn–N": 2.021}, "bond_order": 0.8, "relaxed_force_constant_N_per_m": 266, "ligand's_intrinsic_charge_e": -0.38}, {"ligand": "NMe2", "count": 2, "distances_Å": {"Sn–N": 2.033}, "bond_order": 0.77, "relaxed_force_constant_N_per_m": 247, "ligand's_intrinsic_charge_e": -0.38}], "angles_degrees": {"C–Sn–N": [110, 117], "N–Sn–N": [101, 117]}, "centre's_charge_e": {"intrinsic": 1.37, "Bader": 2.0}, "dipole_moment_D": 1.28, "highest_filled_level_eV": -5.6, "orbital_gap_eV": 5.3, "zero_point_energy_kJ_per_mol": 886.8, "entropy_at_298_K_J_per_mol_K": 611, "strongest_harmonic_infrared_bands_[cm⁻¹,km/mol]": [[988, 321], [1239, 170], [2944, 487], [2952, 215], [2998, 392]], "atoms_Å": "Sn 0.000 0.000 0.000; C -2.275 1.292 -1.538; C -1.793 -0.112 -1.196; C -1.530 -0.939 -2.447; H -1.533 1.830 -2.134; H -3.196 1.249 -2.130; H -2.477 1.892 -0.649; H -2.548 -0.613 -0.584; H -0.764 -0.477 -3.074; H -2.439 -1.019 -3.053; H -1.194 -1.952 -2.214; C 2.369 0.195 -1.846; N 1.615 0.885 -0.833; C 1.657 2.318 -0.971; H 2.040 0.439 -2.870; H 3.434 0.458 -1.783; H 2.287 -0.886 -1.717; H 1.293 2.667 -1.951; H 1.052 2.797 -0.199; H 2.687 2.687 -0.864; C 0.786 1.462 2.502; N -0.319 1.190 1.617; C -1.578 1.118 2.311; H 0.895 0.711 3.302; H 0.656 2.437 2.991; H 1.724 1.495 1.944; H -2.396 0.906 1.617; H -1.807 2.076 2.798; H -1.601 0.346 3.098; C 1.959 -2.010 1.070; N 0.712 -1.869 0.361; C -0.213 -2.934 0.652; H 2.467 -2.939 0.775; H 1.833 -2.045 2.165; H 2.628 -1.179 0.837; H -1.150 -2.800 0.105; H 0.204 -3.903 0.345; H -0.462 -3.017 1.723"}}, {"species": "H2O", "name": "water", "formula": "H2O", "smiles": "O", "spin": "singlet"}, {"species": "Sn(iPr)(NMe2)2(OH)", "name": "bis(dimethylamido)(hydroxo)(isopropyl)tin", "formula": "C7H20N2OSn", "spin": "singlet", "starts_relaxed": {"by the learned potential": 32, "by DFT, until clearly higher": 2}, "in_PBE0-D3(BJ)": {"bonds_to_the_centre": [{"ligand": "iPr", "count": 1, "distances_Å": {"Sn–C": 2.151}, "bond_order": 0.81, "relaxed_force_constant_N_per_m": 200, "ligand's_intrinsic_charge_e": -0.22}, {"ligand": "NMe2", "count": 2, "distances_Å": {"Sn–N": 2.022}, "bond_order": 0.78, "relaxed_force_constant_N_per_m": 265, "ligand's_intrinsic_charge_e": -0.38}, {"ligand": "OH", "count": 1, "distances_Å": {"Sn–O": 1.983}, "bond_order": 0.7, "relaxed_force_constant_N_per_m": 294, "ligand's_intrinsic_charge_e": -0.51}], "angles_degrees": {"C–Sn–N": [112, 120], "C–Sn–O": [105], "N–Sn–N": [102], "N–Sn–O": [103, 115]}, "centre's_charge_e": {"intrinsic": 1.47, "Bader": 2.06}, "dipole_moment_D": 1.33, "highest_filled_level_eV": -5.86, "orbital_gap_eV": 5.45, "zero_point_energy_kJ_per_mol": 707.7, "entropy_at_298_K_J_per_mol_K": 564, "strongest_harmonic_infrared_bands_[cm⁻¹,km/mol]": [[593, 100], [990, 191], [2948, 252], [2958, 212], [3004, 240]], "atoms_Å": "Sn 0.000 0.000 0.000; C 0.794 0.838 -2.814; C 0.764 -0.425 -1.966; C 2.134 -1.076 -1.849; H 1.163 0.613 -3.821; H 1.463 1.589 -2.387; H -0.192 1.296 -2.917; H 0.062 -1.142 -2.401; H 2.106 -1.986 -1.247; H 2.517 -1.338 -2.841; H 2.860 -0.397 -1.393; C 2.236 0.930 1.783; N 0.973 1.305 1.199; C 0.865 2.720 0.948; H 2.365 1.410 2.763; H 3.101 1.222 1.166; H 2.283 -0.150 1.938; H 1.658 3.103 0.285; H -0.098 2.957 0.491; H 0.934 3.284 1.888; C -2.501 1.190 1.169; N -1.860 0.780 -0.055; C -2.795 0.349 -1.062; H -1.757 1.500 1.906; H -3.115 0.394 1.619; H -3.166 2.046 0.987; H -2.276 0.053 -1.977; H -3.480 1.165 -1.327; H -3.415 -0.503 -0.741; O 0.155 -1.717 0.980; H -0.143 -1.657 1.888"}}, {"species": "HNMe2", "name": "dimethylamine", "formula": "C2H7N", "smiles": "CNC", "spin": "singlet"}], "run_times": ["search over shapes, conformers and spins, with the learned potential OrbMol-v2, 4 runs (3 to 38 atoms): 13 to 748 s each on 4 vCPUs (AMD EPYC).", "PBE0-D3(BJ) relaxations and vibrations, in the DFT code, 2 runs (31 to 38 atoms): 333 to 469 s each on 16 vCPUs (AMD EPYC).", "single points in four functionals, with PBE0's charges and bond orders, in the DFT code, 3 runs (31 to 41 atoms): 184 to 280 s each on 16 vCPUs (AMD EPYC).", "PBE0-D3(BJ) relaxations and vibrations, in the DFT code, 2 runs (3 to 10 atoms): 7 to 17 s each on 4 vCPUs (AMD EPYC).", "single points in four functionals, with PBE0's charges and bond orders, in the DFT code, 2 runs (3 to 10 atoms): 13 to 28 s each on 4 vCPUs (AMD EPYC).", "PBE0 single points without and with spin–orbit coupling, in the DFT code, 2 runs (38 to 41 atoms): 36 to 38 s each on 16 vCPUs (AMD EPYC).", "CCSD(T) in a triple-zeta basis, and MP2 in a quadruple-zeta one, in the DFT code, 3 runs (31 to 41 atoms): 53 to 121 s each on one H200.", "PBE0 single points without and with spin–orbit coupling, in the DFT code, 2 runs (3 to 10 atoms): 3 to 4 s each on 4 vCPUs (AMD EPYC).", "CCSD(T) in a triple-zeta basis, and MP2 in a quadruple-zeta one, in the DFT code (3 atoms): 3 s on 4 vCPUs (AMD EPYC).", "PBE0 single points without and with spin–orbit coupling, in the DFT code (31 atoms): 45 s on 8 vCPUs (AMD EPYC).", "CCSD(T) in a triple-zeta basis, and MP2 in a quadruple-zeta one, in the DFT code (10 atoms): 11 s on 8 vCPUs (AMD EPYC).", "search for the saddle point, with the learned potential OrbMol-v2 (41 atoms): 2,467 s on 4 vCPUs (AMD EPYC).", "PBE0-D3(BJ) saddle search and vibrations, in the DFT code (41 atoms): 366 s on 16 vCPUs (AMD EPYC)."]}